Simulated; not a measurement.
{"property": "formation energy and charge levels of a defect in a 2D semiconductor or insulator", "host": "monolayer InSe (GaSe type)", "formula": "InSe", "defect": "an adatom of B", "symbol": "B_ad", "series": ["Adatoms on monolayer InSe, with what is put in changing", "Monolayers with B as an adatom, with the host changing"], "method": "Plane-wave PAW DFT in our DFT code, on a free-standing monolayer that repeats only in its plane, with no symmetry and no vibrations. r²SCAN+rVV10 made 97 rough relaxations in a cell of 36 sites at one k-point, from different sites, remade bonds, random moves and net spins, and from the lowest neutral shapes among 120 relaxations in a learned potential. The search had no starts from the learned potential PET-MAD. In 3,051 other cases its starts gave a neutral form over 0.1 eV (4% of a typical gap) below the other first starts' in 1.0%, and such a form of another defect in 2.4%. That test covered only neutral states. r²SCAN+rVV10 relaxed the lowest few at each charge in the main cell of 144 sites at Γ, and HSE06, which has no dispersion here, relaxed the lowest few of those, and each charge's shape at the next. r²SCAN+rVV10 also tried HSE06's lowest. rev-vdW-DF2 relaxed only r²SCAN+rVV10's lowest, or failing that HSE06's. Each of these three functionals has its own lattice, which is held. Forces were brought under 0.025 eV/Å. The charges from −2 to +2 were tried. The screened hybrid is a single point on HSE06's structure. It is r²SCAN with a share of exact exchange that follows the sheet's calculated screening, from 14% at short range to 100% at long range. Spin–orbit coupling is only in the values that name it, which are single points with any moment along the normal. Each listed charge's lowest state in the main cell was tested by our DFT code's search for lower electronic states. A charged cell is corrected to a lone defect by our own form of the dielectric-slab correction (after Komsa and others, Phys. Rev. X 4, 031044), with r²SCAN+rVV10's static polarisabilities and the far atoms' potentials.", "lab_check_and_known_error": "This kind missed its lab check for levels, sites and ionisation energies, and passed it for the type of doping. The levels were measured by tunnelling in Mo and W dichalcogenides on substrates, while these sheets are free, and are themselves uncertain by 0.1 to 0.35 eV. With spin–orbit shifts added, HSE06's one-electron levels missed 21 measured depths by 0.30 eV on average (14% of the gap, against a mark of 10%), mostly by being shallower, and ordered 87% of clearly different pairs rightly. Its charge transition levels missed 12 by 0.29 eV (15%), the screened hybrid's by 0.27 (14%), and both ordered only 55% rightly. HSE06 had the measured type of doping in 24 of 26 cases, and the site, shape or spin in 10 of 14, some of them measured on thicker crystals, and two hosts' ionisation energies missed by 3% on average. Before doubtful measurements were set aside those were 25 of 29, 10 of 15 and, for three hosts, 6%. No formation energy was checked against a measurement. In r²SCAN+rVV10, and mostly in Mo and W dichalcogenides, a cell about twice as large moved formation energies and levels by 0.02 eV on average (under 1% of the mean energy or gap), though a shallow carrier's can move by 0.2. In that functional VASP repeated 49 formation energies to 0.02 eV on average (0.7% of their mean size), and 99 levels to under 0.01 eV (0.3% of the gap). In 59 cases from across this kind, a search with three times the starts found an HSE06 state that was over 0.1 eV lower (4% of a typical gap) at 10 of 195 charges, by up to 0.85 eV, though at none in a Mo or W dichalcogenide.", "definitions": "A defect counts as named while its guests stay near their sites and no other atom leaves its own by most of a bond. Other defects of the same atoms, such as swaps, weren't searched in full. Charge transition levels are thermodynamic, between the lowest shapes and spins found at each charge, and include the weakly screened energy of charging a sheet in vacuum. Of the band gaps, only the screened hybrid's and G₀W₀'s have that energy too, so a level just beyond another method's edge (a negative depth) can be inside a free sheet's gap. The screened hybrid's depths can be a few tenths of an eV too large, as its gap is mostly wider than G₀W₀'s and lacks spin–orbit coupling. A substrate or a dielectric would narrow the gap, and make donors and acceptors shallower. A carrier spreads over the cell if its mean weight on the outer half of the atoms is over 60% of that on all. A charge that is only such a carrier isn't counted, and a method that doesn't hold a charge has no value for its levels. A defect that is positive at mid-gap acts as a donor, and one that is negative as an acceptor, while a neutral one may still be a deep trap. There two charges are given where a level lies within 0.1 eV, and a neutral defect's spread carrier counts as given up. The screening length is 2π times the in-plane polarisability. One-electron levels are Kohn–Sham eigenvalues above that method's valence band, aligned by the far atoms with no charge correction. They're among the ten bands on either side of the last filled one, less those that spread over the cell. Without spin or spin–orbit coupling each holds two electrons. HSE06's solid reservoirs have r²SCAN+rVV10's cells, which are scaled to its own minimum unless they hold layers, chains or molecules. In a limit that is rich in one of the host's elements, the monolayer sets the other's, and no further compound is considered. A method in which the monolayer is unstable against its elements has no such limits. Heights count from the bent sheet, and nearest atoms are in Å from the defect's middle, with z along the normal. Moments are Hirshfeld's. A small v is a vacancy.", "notes": ["In HSE06 and r²SCAN+rVV10 neutral B_ad is metastable, since the same atoms are lower as another defect, which is described at the end. No barrier between them was calculated, and no other neutral value is of that form.", "B_ad(+2) is counted, in r²SCAN+rVV10 and the runs that start from it, with another shape. There: One In lies 1.15 Å outwards from a site of In, with 3 Se at 2.57 Å and 1 In at 2.83 Å. One B lies 2.55 Å from the sheet's middle plane, in line with a site of In along the normal, with 3 Se at 2.04 Å and 1 In at 2.27 Å. Of the host's atoms, these have drawn apart: In–Se from 2.64 to 3.29 Å, In–Se from 2.64 to 3.31 Å and In–Se from 2.64 to 3.33 Å. The sheet bends by 0.2 Å across the cell.", "At the charge -2, HSE06 didn't hold a further electron at the defect, though a run held it with the same atoms as another defect.", "The charge +3 wasn't tried, and may be stable too.", "In HSE06 the charge +2 is stable over less than 0.15 eV, which is within the method's error."], "host_values": {"lattice_constants_Å": {"HSE06": [4.039], "r²SCAN+rVV10": [4.007], "rev-vdW-DF2": [4.049]}, "bonds_in_HSE06_Å": {"In–Se": [2.65], "In–In": [2.8]}, "band_gap_eV": {"HSE06": 2.27, "screened hybrid": 3.18, "r²SCAN+rVV10": 2.07, "rev-vdW-DF2": 1.46, "r²SCAN+rVV10 with spin–orbit coupling": 2.05, "G₀W₀ from r²SCAN, on HSE06's structure": 3.02}, "valence_band_from_the_vacuum_eV": {"HSE06": -6.43, "screened hybrid": -6.95, "r²SCAN+rVV10": -6.27, "rev-vdW-DF2": -6.16, "r²SCAN+rVV10 with spin–orbit coupling": -6.24}, "static_screening_length_in_r²SCAN+rVV10_Å": 40.1, "carriers_trapped_by_the_perfect_sheet": {"about": "In the same cells and methods, the sheet with no defect was searched for a pair of holes or of electrons that traps itself, from joined atoms and broken bonds, and in HSE06 for a single carrier, from a few distortions. A positive depth means that they are lower trapped than in the band, and a negative one that the state is metastable. No barrier to trapping was calculated, and none of this was checked against a measurement.", "states": [{"carriers": "a hole", "structure_in_HSE06": "No bond is made or broken. The largest moment is 0.09 μB, on Se.", "transition": "(+1/0)", "above_the_valence_band_eV": {"HSE06": -0.24, "screened hybrid": 0.2}}, {"carriers": "two holes", "structure_in_HSE06": "One In lies 1.09 Å outwards from a site of In, with 3 Se at 2.52 Å. One In lies 1.09 Å outwards from a site of In, with 3 Se at 2.52 Å. Those two sites are 2.80 Å apart, one above the other.", "transition": "(+2/0)", "above_the_valence_band_eV": {"HSE06": -0.41, "screened hybrid": -0.05, "r²SCAN+rVV10": -0.74}}]}, "formation_energy_eV_per_formula_unit": {"HSE06": -1.29, "r²SCAN+rVV10": -1.2, "rev-vdW-DF2": -0.89}}, "formation_energy_when_neutral_eV": {"caution": "Some of these results are doubtful; see the notes after them.", "from α-B": {"HSE06": 3.98, "r²SCAN+rVV10": 3.95, "rev-vdW-DF2": 3.58}, "notes_on_the_results": {"caution": ["In HSE06 the neutral adatom has moved one of the sheet's atoms 1.5 Å off its site, so this isn't a plain adatom's value. At the charge 0 the same atoms were 0.8 eV lower as another defect, in HSE06, which isn't counted."]}}, "energy_released_as_the_free_neutral_atom_joins_the_sheet_eV": {"HSE06": 2.23, "r²SCAN+rVV10": 2.35, "rev-vdW-DF2": 2.61}, "charge_with_the_Fermi_level_at_mid_gap": {"HSE06": "0", "screened hybrid": "0", "r²SCAN+rVV10": "0", "rev-vdW-DF2": "0"}, "charges_stable_within_the_gap": {"HSE06": [2, 1, 0, -1], "screened hybrid": [2, 1, 0, -1]}, "charge_transition_levels": [{"transition": "(+2/+1)", "caution": "Some of these results are doubtful; see the notes after them.", "from_the_vacuum_eV": {"HSE06": -6.36, "screened hybrid": -6.42, "r²SCAN+rVV10": -6.33, "rev-vdW-DF2": -6.4, "r²SCAN+rVV10 with spin–orbit coupling": -6.33}, "above_the_valence_band_eV": {"HSE06": 0.07, "screened hybrid": 0.52, "r²SCAN+rVV10": -0.06, "rev-vdW-DF2": -0.24, "r²SCAN+rVV10 with spin–orbit coupling": -0.09}, "below_the_conduction_band_eV": {"HSE06": 2.19, "screened hybrid": 2.66, "r²SCAN+rVV10": 2.13, "rev-vdW-DF2": 1.71, "r²SCAN+rVV10 with spin–orbit coupling": 2.14}, "notes_on_the_results": {"caution": ["At the charge +2, r²SCAN+rVV10 has another shape or spin than HSE06, and rev-vdW-DF2 starts from that. At the charge +1 the same atoms were 0.5 eV lower as another defect, in HSE06, which isn't counted."]}}, {"transition": "(+1/0)", "caution": "Some of these results are doubtful; see the notes after them.", "from_the_vacuum_eV": {"HSE06": -5.53, "screened hybrid": -5.65, "r²SCAN+rVV10": -5.67, "rev-vdW-DF2": -5.61, "r²SCAN+rVV10 with spin–orbit coupling": -5.67}, "above_the_valence_band_eV": {"HSE06": 0.91, "screened hybrid": 1.29, "r²SCAN+rVV10": 0.6, "rev-vdW-DF2": 0.55, "r²SCAN+rVV10 with spin–orbit coupling": 0.57}, "below_the_conduction_band_eV": {"HSE06": 1.36, "screened hybrid": 1.89, "r²SCAN+rVV10": 1.47, "rev-vdW-DF2": 0.92, "r²SCAN+rVV10 with spin–orbit coupling": 1.47}, "notes_on_the_results": {"caution": ["In HSE06 the neutral adatom has moved one of the sheet's atoms 1.5 Å off its site, so this isn't a plain adatom's value. At the charge +1 the same atoms were 0.5 eV lower as another defect, in HSE06, which isn't counted. At the charge 0 the same atoms were 0.8 eV lower as another defect, in HSE06, which isn't counted."]}}, {"transition": "(0/-1)", "caution": "Some of these results are doubtful; see the notes after them.", "from_the_vacuum_eV": {"HSE06": -4.86, "screened hybrid": -4.91, "r²SCAN+rVV10": -4.84, "rev-vdW-DF2": -4.95, "r²SCAN+rVV10 with spin–orbit coupling": -4.84}, "above_the_valence_band_eV": {"HSE06": 1.57, "screened hybrid": 2.04, "r²SCAN+rVV10": 1.43, "rev-vdW-DF2": 1.21, "r²SCAN+rVV10 with spin–orbit coupling": 1.4}, "below_the_conduction_band_eV": {"HSE06": 0.7, "screened hybrid": 1.14, "r²SCAN+rVV10": 0.64, "rev-vdW-DF2": 0.26, "r²SCAN+rVV10 with spin–orbit coupling": 0.65}, "notes_on_the_results": {"caution": ["In HSE06 the neutral adatom has moved one of the sheet's atoms 1.5 Å off its site, so this isn't a plain adatom's value. At the charge 0 the same atoms were 0.8 eV lower as another defect, in HSE06, which isn't counted. At the charge -1 the same atoms were 0.5 eV lower as another defect, in HSE06, which isn't counted."]}}], "agreement_of_the_methods": "HSE06, r²SCAN+rVV10 and rev-vdW-DF2 agree on the sign of the formation energy from the elements, and span 0.40 eV, or 10% of the largest. HSE06, screened hybrid, r²SCAN+rVV10 and rev-vdW-DF2 agree on its charge at mid-gap. From the vacuum, the 4 functionals' (+2/+1) levels span 0.09 eV, or 4% of HSE06's gap. From the vacuum, the 4 functionals' (+1/0) levels span 0.14 eV, or 6% of HSE06's gap. From the vacuum, the 4 functionals' (0/-1) levels span 0.11 eV, or 5% of HSE06's gap.", "states": [{"charge": 2, "method": "HSE06", "net_spin_μB": 1, "structure": "One B lies 0.24 Å beyond the sheet's outer plane of atoms, in a hollow, with 3 Se at 1.94, 1.96 and 1.99 Å. Of the host's atoms, these have drawn together: In–In from 4.04 to 3.16 Å. Of the host's atoms, these have drawn apart: In–Se from 2.65 to 3.14 Å, In–Se from 2.65 to 3.28 Å and In–Se from 2.65 to 3.74 Å (×2).", "largest_moments_μB": ["In 0.23", "In 0.20", "In 0.09", "Se 0.06", "In 0.05", "Se 0.05"], "Bader_charges_e": ["B +0.91"], "one_electron_levels_in_the_gap_eV": {"HSE06": ["0.65: up, filled, 60% on In, 37% on Se", "2.07: up, empty, 54% on In, 39% on Se, 7% on B", "2.23: up, empty, 51% on In, 47% on Se", "1.44: down, empty, 61% on In, 36% on Se", "2.11: down, empty, 56% on In, 38% on Se, 6% on B", "2.24: down, empty, 51% on In, 47% on Se"], "r²SCAN+rVV10 with spin–orbit coupling": ["0.06: filled", "0.70: empty", "1.60: empty", "1.64: empty", "1.71 (×2): empty", "1.75 (×2): empty"]}, "charge_correction_eV": 2.7, "nearest_atoms": ["B 0.00 0.00 2.85", "Se 0.07 -1.93 2.78", "Se -1.63 1.05 3.11", "Se 1.65 1.09 2.61", "In 2.14 -1.25 1.26", "In -0.26 2.64 1.37", "In -2.94 -0.35 1.22"], "next_states_found": [{"higher_by_eV": {"HSE06": 0.07}, "net_spin_μB": 1, "structure": "One B lies 0.27 Å beyond the sheet's outer plane of atoms, in a hollow, with 3 Se at 2.00 Å. Of the host's atoms, these have drawn apart: In–Se from 2.65 to 3.20 Å (×3)."}, {"higher_by_eV": {"HSE06": 0.09}, "net_spin_μB": 1, "structure": "One In lies 1.16 Å outwards from a site of In, with 3 Se at 2.58 Å and 1 In at 2.84 Å. One B lies 2.55 Å from the sheet's middle plane, in line with a site of In along the normal, with 3 Se at 2.04 Å and 1 In at 2.27 Å. Of the host's atoms, these have drawn apart: In–Se from 2.65 to 3.28 Å (×2) and In–Se from 2.65 to 3.33 Å. The sheet bends by 0.2 Å across the cell."}]}, {"charge": 1, "method": "HSE06", "net_spin_μB": 0, "structure": "One In lies 0.06 Å inwards and 1.15 Å sideways from a site of In, with 2 Se at 2.66 and 2.71 Å and 2 In at 2.81 and 2.87 Å. From it, that site's other neighbours are 1 Se at 4.22 Å. One Se lies 0.64 Å outwards and 0.93 Å sideways from a site of Se, with 1 B at 1.93 Å and 2 In at 2.71 Å. From it, that site's other neighbours are 1 In at 3.96 Å. One B lies 0.29 Å beyond the sheet's outer plane of atoms, in a hollow, with 3 Se at 1.93, 1.95 and 2.00 Å. Those two sites are 2.64 Å apart. Of the host's atoms, these have drawn apart: In–Se from 2.65 to 3.16 Å.", "Bader_charges_e": ["In +0.50", "Se -0.68", "B +0.89"], "one_electron_levels_in_the_gap_eV": {"HSE06": ["0.72: filled, 61% on In, 37% on Se", "2.13: empty, 51% on In, 42% on Se, 7% on B"], "r²SCAN+rVV10 with spin–orbit coupling": ["0.66 (×2): filled", "1.79 (×2): empty", "1.99 (×2): empty"]}, "charge_correction_eV": 0.67, "nearest_atoms": ["In -1.59 -0.34 1.34", "Se -0.01 0.68 3.30", "B 1.60 -0.34 2.96", "Se 1.78 -2.28 2.98", "Se 3.20 0.81 2.59", "In 1.14 2.33 1.48", "Se -2.94 -2.21 2.67", "In -0.86 -1.10 -1.27", "In -3.05 2.12 1.20", "In 3.64 -1.53 1.24", "In -5.03 -1.16 1.40", "Se -2.83 4.43 2.56", "In -2.85 -4.55 1.44", "Se -5.08 1.18 2.62", "Se 1.19 4.64 2.70", "In 1.19 -4.72 1.40"], "next_states_found": [{"higher_by_eV": {"HSE06": 0.68}, "net_spin_μB": 0, "structure": "One B lies 0.44 Å beyond the sheet's outer plane of atoms, in a hollow, with 3 Se at 2.10 Å."}]}, {"charge": 0, "method": "HSE06", "net_spin_μB": 1, "structure": "One Se lies 1.07 Å outwards and 1.02 Å sideways from a site of Se, with 1 B at 1.93 Å and 1 In at 2.67 Å. From it, that site's other neighbours are 2 In at 3.45 and 3.99 Å. One B lies 2.65 Å from the sheet's middle plane, bridging two atoms, with 2 Se at 1.93 and 1.98 Å and 1 In at 2.22 Å. Of the host's atoms, these have drawn together: In–In from 4.04 to 3.25 Å. Of the host's atoms, these have drawn apart: In–Se from 2.65 to 3.73 Å. The sheet bends by 0.2 Å across the cell.", "largest_moments_μB": ["In 0.25", "In 0.15", "In 0.13", "Se 0.10", "Se 0.07", "Se 0.06"], "Bader_charges_e": ["Se -0.69", "B +0.46"], "one_electron_levels_in_the_gap_eV": {"HSE06": ["0.31: up, filled, 48% on Se, 34% on In, 18% on B", "0.86: up, filled, 57% on In, 42% on Se", "0.44: down, filled, 52% on Se, 31% on In, 17% on B", "1.66: down, empty, 62% on In, 38% on Se"], "r²SCAN+rVV10 with spin–orbit coupling": ["0.34: filled", "0.45: filled", "0.84: filled", "1.36: empty"]}, "nearest_atoms": ["Se 0.50 0.02 3.71", "B -0.81 0.95 2.65", "Se -1.52 2.73 3.16", "In -1.61 -0.31 1.01", "In 2.21 0.24 1.66", "In 0.09 -3.08 1.24", "In 0.41 3.79 1.54", "Se 2.52 2.69 2.66", "Se -3.71 -1.09 2.49", "Se 2.12 -4.30 2.53", "In -3.58 3.57 1.55", "Se 4.34 -0.95 2.70", "Se -1.78 -4.48 2.52"], "next_states_found": [{"higher_by_eV": {"HSE06": 0.64}, "net_spin_μB": 1, "structure": "One In lies 0.09 Å inwards and 1.14 Å sideways from a site of In, with 2 Se at 2.67 Å and 2 In at 2.80 and 2.86 Å. From it, that site's other neighbours are 1 Se at 4.31 Å. One Se lies 0.64 Å outwards and 0.88 Å sideways from a site of Se, with 1 B at 1.93 Å and 2 In at 2.67 and 2.79 Å. From it, that site's other neighbours are 1 In at 3.92 Å. One B lies 0.44 Å beyond the sheet's outer plane of atoms, in a hollow, with 3 Se at 1.93, 1.96 and 2.00 Å. Those two sites are 2.64 Å apart. Of the host's atoms, these have drawn apart: In–Se from 2.65 to 3.20 Å. The sheet bends by 0.2 Å across the cell."}]}, {"charge": -1, "method": "HSE06", "net_spin_μB": 0, "structure": "One Se lies 1.25 Å outwards and 1.36 Å sideways from a site of Se, with 1 B at 1.92 Å and 1 In at 2.68 Å. From it, that site's other neighbours are 2 In at 3.49 and 4.34 Å. One B lies 0.08 Å beyond the sheet's outer plane of atoms, bridging two atoms, with 2 Se at 1.92 and 2.00 Å and 1 In at 2.24 Å. Of the host's atoms, these have drawn together: In–In from 4.04 to 2.92 Å. Of the host's atoms, these have drawn apart: In–Se from 2.65 to 3.80 Å. The sheet bends by 0.2 Å across the cell.", "Bader_charges_e": ["Se -0.73", "B +0.47"], "one_electron_levels_in_the_gap_eV": {"HSE06": ["0.04: filled, 66% on Se, 33% on In", "0.08: filled, 66% on Se, 34% on In", "0.60: filled, 49% on Se, 33% on In, 18% on B", "0.95: filled, 58% on In, 41% on Se"], "r²SCAN+rVV10 with spin–orbit coupling": ["0.05 (×2): filled", "0.08 (×2): filled", "0.64 (×2): filled", "0.92 (×2): filled"]}, "charge_correction_eV": 0.69, "nearest_atoms": ["Se 0.55 0.23 4.00", "B -0.81 0.88 2.83", "Se -1.60 2.68 3.19", "In -1.46 -0.60 1.27", "In 2.10 0.11 1.82", "In -0.01 -3.13 1.31", "In 0.36 3.68 1.59", "Se 2.50 2.63 2.69", "Se -3.76 -1.25 2.57", "Se 2.06 -4.42 2.57", "In -3.63 3.44 1.56", "Se 4.30 -1.09 2.75"]}], "lowest_neutral_shapes_of_the_search": [{"method": "r²SCAN+rVV10, roughly, in the small cell", "above_the_lowest_eV": 0.0, "net_spin_μB": 1, "structure": "One Se lies 0.94 Å outwards and 0.80 Å sideways from a site of Se, with 1 B at 1.94 Å and 1 In at 2.69 Å. From it, that site's other neighbours are 2 In at 3.40 and 3.48 Å. One B lies 2.63 Å from the sheet's middle plane, in a hollow, with 2 Se at 1.94 and 1.97 Å and 1 In at 2.21 Å. Of the host's atoms, these have drawn together: In–In from 4.01 to 3.23 Å. Of the host's atoms, these have drawn apart: In–Se from 2.64 to 3.70 Å."}, {"method": "r²SCAN+rVV10, roughly, in the small cell", "above_the_lowest_eV": 0.36, "net_spin_μB": 1, "structure": "One Se lies 0.77 Å outwards and 1.01 Å sideways from a site of Se, with 1 B at 1.88 Å and 2 In at 2.77 Å. From it, that site's other neighbours are 1 In at 3.89 Å. One B lies 0.35 Å outwards and 0.82 Å sideways from a site of Se, with 1 Se at 1.88 Å and 1 In at 2.21 Å."}, {"method": "r²SCAN+rVV10, roughly, in the small cell", "above_the_lowest_eV": 0.44, "net_spin_μB": 1, "structure": "One B lies 0.40 Å beyond the sheet's outer plane of atoms, in a hollow, with 3 Se at 1.91, 1.97 and 2.00 Å. Of the host's atoms, these have drawn together: In–In from 4.01 to 2.86 Å and In–In from 4.01 to 3.01 Å. Of the host's atoms, these have drawn apart: In–Se from 2.64 to 3.69 Å (×2) and In–Se from 2.64 to 3.76 Å."}, {"method": "r²SCAN+rVV10, roughly, in the small cell", "above_the_lowest_eV": 1.12, "net_spin_μB": 1, "structure": "One B lies 1.10 Å beyond the sheet's outer plane of atoms, bridging two atoms, with 2 Se at 2.00 Å and 1 In at 2.71 Å."}], "the_same_neutral_atoms_as_another_defect": {"lower_by_eV": {"HSE06": 0.76, "r²SCAN+rVV10": 0.79}, "method": "HSE06", "net_spin_μB": 1, "structure": "One Se lies 1.15 Å outwards and 0.72 Å sideways from a site of Se, with 1 B at 1.83 Å and 1 In at 2.81 Å. From it, that site's other neighbours are 2 In at 3.67 Å. One B lies 0.35 Å inwards and 0.32 Å sideways from a site of Se, with 1 Se at 1.83 Å and 2 In at 2.34 Å."}, "run_times": ["r²SCAN+rVV10 single point in our DFT code (36 atoms): 12 s on 4 vCPUs (AMD EPYC).", "r²SCAN+rVV10 rough relaxations of the search, up to eight in turn, in our DFT code, 16 runs (37 atoms): 106 to 7,419 s each on 4 vCPUs (AMD EPYC 9755).", "relaxations with a learned potential, and not DFT (37 atoms): 12 s on one shared H100.", "r²SCAN+rVV10 single point in our DFT code, 6 runs (144 to 145 atoms): 79 to 405 s each on 16 vCPUs (AMD EPYC, AMD EPYC 9755).", "r²SCAN+rVV10 relaxation in our DFT code, 13 runs (145 atoms): 379 to 1,626 s each on 16 vCPUs (AMD EPYC 9755).", "HSE06 single point in our DFT code (144 atoms): 15 s on one H200.", "HSE06 relaxation in our DFT code, 21 runs (145 atoms): 16 to 50 s each on one H100.", "r²SCAN+rVV10 search for a lower electronic state in our DFT code, 5 runs (145 atoms): 801 to 1,112 s each on 16 vCPUs (AMD EPYC 9755).", "HSE06 search for a lower electronic state in our DFT code, 6 runs (145 atoms): 48 to 66 s each on one H100.", "screened hybrid single point in our DFT code (144 atoms): 53 s on one H200.", "screened hybrid single point with a search for a lower electronic state in our DFT code, 4 runs (145 atoms): 75 to 190 s each on one H100.", "rev-vdW-DF2 single point in our DFT code (144 atoms): 48 s on 16 vCPUs (AMD EPYC).", "rev-vdW-DF2 relaxation with a search for a lower electronic state in our DFT code, 4 runs (145 atoms): 295 to 856 s each on 16 vCPUs (AMD EPYC 9755).", "r²SCAN+rVV10 spin–orbit single point in our DFT code (144 atoms): 18 s on one H200.", "r²SCAN+rVV10 spin–orbit single point with a search for a lower electronic state in our DFT code, 4 runs (145 atoms): 16 to 54 s each on one H100.", "r²SCAN+rVV10 search for a lower electronic state in our DFT code, in which at least one calculation stopped for want of memory (145 atoms): 383 s on 16 vCPUs (AMD EPYC 9755).", "r²SCAN+rVV10 search for a lower electronic state in our DFT code (145 atoms): 17 s on one H100."]}